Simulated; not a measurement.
{"series": "Loss of OH2 from Hf(OH2)Z4 as a neutral molecule, in the gas", "what_changes": "the ligand Z, which stays", "about": "These values are gathered from the members' own records, and the series may have further members that aren't given here. A pair of members is compared in the methods that have both. The methods disagree on it if two put it in opposite orders, each by more than any stated margin, and it's otherwise too close to tell if one is within that margin. Signs are counted likewise. A percentage is null where the mean size is within the margin. Agreement between methods doesn't show that they're right.", "quantities": [{"quantity": "the reaction's enthalpy at 298 K, in kJ/mol", "methods_and_checks": ["Single points, in Gaussian bases, on PBE0-D3(BJ) structures, with shared vibrational and spin–orbit terms. CCSD(T) is in a triple-zeta basis, with MP2's correction to quadruple zeta. A member may never have been made. The check that follows covers only the members that are marked as within it. On 25 measured binding enthalpies of neutral ligands (mostly CO on transition metals, and amines and ethers on group 13), ωB97M-V is off by a mean of 13 kJ/mol (12%), and misses the marks that were set beforehand."], "members": [{"member": "HfF4(OH2) (Z = F)", "ωB97M-V": 73.5, "PBE0-D3(BJ)": 67.1, "r²SCAN-D4": 72.6, "ωB97M(2)": 73.2, "CCSD(T)": 72.7}, {"member": "HfCl4(OH2) (Z = Cl)", "ωB97M-V": 64.0, "PBE0-D3(BJ)": 58.6, "r²SCAN-D4": 60.9, "ωB97M(2)": 62.6, "CCSD(T)": 61.2}, {"member": "Hf(NMe2)4(OH2) (Z = NMe2, dimethylamido)", "note": "By the learned potential, Hf(NMe2)4(OH2) has a rearranged form, with 1 O–H bond broken and 1 N–H bond formed, that is about 74 kJ/mol lower. The values are for the intact form.", "ωB97M-V": 31.7, "PBE0-D3(BJ)": 27.4, "r²SCAN-D4": 31.2, "ωB97M(2)": 30.4, "CCSD(T)": 30.1}, {"member": "Hf(OMe)4(OH2) (Z = OMe, methoxo)", "ωB97M-V": 45.0, "PBE0-D3(BJ)": 39.4, "r²SCAN-D4": 46.5, "ωB97M(2)": 44.6, "CCSD(T)": 42.5}], "agreement": {"margin": 4.0, "all methods": {"on_each_member's_sign": {"agree": 4, "disagree": 0}, "on_each_pair's_order": {"agree": 6, "disagree": 0}}, "PBE0-D3(BJ) against ωB97M-V": {"on_each_member's_sign": {"agree": 4, "disagree": 0}, "on_each_pair's_order": {"agree": 6, "disagree": 0}, "mean_difference": -5.43, "mean_absolute_difference_as_percent_of_the_mean_size": 10.1, "mean_absolute_difference_in_changes_between_members_as_percent_of_their_mean_size": 4.5}, "r²SCAN-D4 against ωB97M-V": {"on_each_member's_sign": {"agree": 4, "disagree": 0}, "on_each_pair's_order": {"agree": 6, "disagree": 0}, "mean_difference": -0.75, "mean_absolute_difference_as_percent_of_the_mean_size": 2.8, "mean_absolute_difference_in_changes_between_members_as_percent_of_their_mean_size": 9.8}, "ωB97M(2) against ωB97M-V": {"on_each_member's_sign": {"agree": 4, "disagree": 0}, "on_each_pair's_order": {"agree": 6, "disagree": 0}, "mean_difference": -0.85, "mean_absolute_difference_as_percent_of_the_mean_size": 1.6, "mean_absolute_difference_in_changes_between_members_as_percent_of_their_mean_size": 2.9}, "CCSD(T) against ωB97M-V": {"on_each_member's_sign": {"agree": 4, "disagree": 0}, "on_each_pair's_order": {"agree": 6, "disagree": 0}, "mean_difference": -1.92, "mean_absolute_difference_as_percent_of_the_mean_size": 3.6, "mean_absolute_difference_in_changes_between_members_as_percent_of_their_mean_size": 4.8}}}, {"quantity": "the length of the bond that breaks, in Å", "methods_and_checks": ["Relaxed in PBE0-D3(BJ), in the DFT code. On 33 measured gas-phase bond lengths, PBE0-D3(BJ) is off by a mean of 0.009 Å (0.5%), and passes the marks that were set beforehand."], "members": [{"member": "HfF4(OH2) (Z = F)", "PBE0-D3(BJ)": 2.363}, {"member": "HfCl4(OH2) (Z = Cl)", "PBE0-D3(BJ)": 2.346}, {"member": "Hf(NMe2)4(OH2) (Z = NMe2, dimethylamido)", "PBE0-D3(BJ)": 2.549}, {"member": "Hf(OMe)4(OH2) (Z = OMe, methoxo)", "PBE0-D3(BJ)": 2.408}]}]}